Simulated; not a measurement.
{"material": "amorphous Ge₂₃Se₄₆S₃₁", "nominal_atomic_percent": {"Ge": 23.0, "S": 31.0, "Se": 46.0}, "how_its_cells_were_made": "A learned potential (a NEP) cooled 6 melts of about 100 atoms (starting temperature 1200 K) at 0.7 K/ps, under 0.3 GPa, and another, PET-MAD, annealed them. VASP, in r²SCAN+rVV10 without spin, then relaxed each glass's atoms and volume at 0 K. The melts were cooled under a load, which was chosen to bring six trial glasses near their measured densities. So fast a quench leaves more disorder than a real glass has, and the composition may really crystallise or unmix.", "cells": 6, "density": {"method": "The volume that VASP's r²SCAN+rVV10 gave after the learned potential's quench.", "known_error": "It was about 4% under the measured density in 32 chalcogenide glasses and films.", "g_per_cm3": 3.51}, "thermal_conductivity": {"method": "Calculated by the harmonic theory of Allen and Feldman, in r²SCAN+rVV10 without spin, by our plane-wave PAW DFT code. That relaxed each cell's atoms again at its volume, to 0.003 eV/Å, and found its force constants by perturbation theory, at 300 eV and Γ. They were interpolated to 4×4×4 wavevectors, with the long-ranged forces of the Born charges. A mode's diffusivity sums its couplings to the others by the heat flux, and we gave that sum's delta function a Gaussian's standard deviation of 0.48 to 0.49 meV, which is four spacings of the lower half of the modes. The modes have Bose–Einstein statistics, and the structure is frozen at every temperature. Anharmonicity, the long free paths of sound waves, any electrons' heat and a film's interfaces are left out.", "known_error": "It usually reads low, and it failed its check on changes. For about 35 chalcogenide glasses and films at room temperature, it gave a median of about 0.75 of the measured value, and 0.6 to 1.15 for eight in ten. Most bulk selenides read about 0.7, as did Ge₂Sb₂Te₅, the best-measured film, while one laboratory's films and two Te-rich glasses mostly read high. It followed the changes among bulk Ge–Ga–Se glasses, but among like tellurides it did worse than assuming none. Other temperatures are unchecked, and many such glasses soften or crystallise below 600 K.", "numerical_tests": "In tests on about ten chalcogenide cells, another k-point moved the value at 300 K by up to 4%, and the recommended 500 eV by about 1% at most. Leaving out the Born charges' forces lowered it by 2 to 6%. VASP's force constants, with our own sum, gave 7% more in one cell. Twice the atoms moved GeSe₂'s by −1 ± 3%.", "at_300_k_w_per_m_k": 0.138, "its_standard_error_over_the_cells": 0.004, "by_cell_at_300_k_w_per_m_k": {"1": 0.136, "2": 0.15, "3": 0.144, "4": 0.125, "5": 0.126, "6": 0.145}, "thermal_diffusivity_at_300_k_mm2_per_s": 0.108, "by_temperature_w_per_m_k": {"100 K": 0.122, "150 K": 0.13, "200 K": 0.134, "250 K": 0.136, "300 K": 0.138, "400 K": 0.139, "500 K": 0.14, "600 K": 0.14}}, "minimum_thermal_conductivity": {"method": "Cahill and Pohl's formula, for comparison, with the speeds of sound from Voigt's averages of VASP's r²SCAN+rVV10 elastic constants. For those a learned potential proposed how the ions follow a strain.", "known_error": "It reads high. For about 35 chalcogenides, the value at 300 K was a median 1.3 times the measured one, and 1.1 to 2.1 for eight in ten. Such cells' Young's moduli average about 14% under the measured ones, so the speeds are probably a little low.", "longitudinal_and_transverse_speeds_km_per_s": [2.15, 1.15], "at_300_k_w_per_m_k": 0.25, "at_high_temperature_w_per_m_k": 0.26}, "thermodynamics": {"method": "Our harmonic sums over the same r²SCAN+rVV10 modes of our DFT code, at constant volume.", "known_error": "They weren't checked against measurements. They leave out anharmonicity, expansion, the glass transition and the configurational entropy.", "heat_capacity_j_per_g_k": {"100 K": 0.239, "150 K": 0.297, "200 K": 0.331, "250 K": 0.351, "300 K": 0.363, "400 K": 0.377, "500 K": 0.383, "600 K": 0.387}, "vibrational_entropy_at_300_k_j_per_k_and_mole_of_atoms": 36.9, "zero_point_energy_mev_per_atom": 34.1}, "vibrations": {"method": "Our sums over the same harmonic r²SCAN+rVV10 modes and Allen–Feldman diffusivities of our DFT code, with the cells pooled. A participation ratio is 1 where all atoms share a mode's energy equally.", "known_error": "They weren't checked against measurements. In four cells of various glasses, VASP's wavenumbers agreed within about 5 cm⁻¹ (root mean square). So small a cell describes the lowest band poorly, and overstates a localised mode's participation ratio.", "columns": ["per cent of the modes", "their mean diffusivity in mm²/s", "per cent of the conductivity at 300 K", "their mean participation ratio at Γ", "per cent of the infrared intensity at Γ, by the Born charges of every cell"], "by_wavenumber_per_cm": {"0 to 50": [14.0, 0.306, 43.3, 0.41, 0.2], "50 to 100": [20.6, 0.161, 33.1, 0.4, 1.5], "100 to 150": [16.3, 0.088, 14.1, 0.33, 4.4], "150 to 200": [7.8, 0.039, 2.9, 0.17, 3.5], "200 to 250": [8.4, 0.01, 0.8, 0.08, 8.0], "250 to 300": [11.3, 0.023, 2.3, 0.1, 19.2], "300 to 350": [6.4, 0.015, 0.8, 0.06, 19.2], "350 to 400": [11.0, 0.028, 2.4, 0.08, 36.2], "400 to 450": [3.4, 0.013, 0.3, 0.06, 7.3], "450 to 500": [0.6, 0.0, 0.0, 0.02, 0.3], "500 to 550": [0.2, 0.0, 0.0, 0.02, 0.1]}}, "dielectric_response": {"method": "Perturbation theory in r²SCAN+rVV10 by our DFT code, on one shifted k-point, with the ions' part from the harmonic modes at Γ. One soft mode can dominate that part in a cell, so these are medians over every cell.", "known_error": "These weren't checked against measurements, and defect levels in a quenched cell's gap can inflate them. In 99 chalcogenide cells the electronic constant was a median 6% above that of a method in VASP, and the static one 9%.", "electronic_dielectric_constant": 5.48, "static_dielectric_constant": 6.91, "mean_born_charges_e": {"Ge": 2.45, "S": -1.09, "Se": -0.49}}, "run_times": ["r²SCAN+rVV10 relaxation, perturbation theory with a field and Allen–Feldman sums in our DFT code, 6 runs (100 atoms): 777 to 1,023 s each on 16 vCPUs (AMD EPYC)."]}